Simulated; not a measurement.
{"film": "amorphous InGaZnO₄ of low density (4.75 g/cm³)", "defect": "an oxygen vacancy", "method": "Plane-wave PAW DFT in VASP 6.6.1, with the potentials In_d, Ga_d_GW, Zn, O and H, at 450 eV, in a periodic amorphous cell of about 72 metal atoms, made self-consistent at the one k-point (¼, ¼, ¼). Each run begins with a rough one in PBEsol, which in a charged cell gives a BRMIX warning, as it starts from neutral atoms. Every run is a single point at a structure that r²SCAN relaxed in our DFT code, in a cell that a learned potential had quenched. A defect's structure is a minimum from a search about one site. It needn't be the lowest there, nor its charge the stable one. The cell has one defect for about 100 O, and a uniform background cancels any charge. Its O are matched to the perfect film's by the least movement, which also names any vacant site, and a distance from the defect is from the nearest of that site and its H. r²SCAN and LAK are meta-GGAs, and HSE06 is a screened hybrid. A quadrupole coupling, as NMR sees it, is C_Q = eQV_zz/h, where V_zz is the largest principal value in size of the electric field gradient at the nucleus, with the atoms at rest and no spin. η is that tensor's asymmetry, from 0 to 1, and near 1 the sign of C_Q means little. Q is 2.85783 for ²H, −25.58 for ¹⁷O, 772 for ¹¹⁵In, 107 for ⁷¹Ga and 122 for ⁶⁷Zn, in mb (Pyykkö, Mol. Phys. 116, 1328, 2018), the last good to 8%. The cores are frozen, so their polarisation is left out. The atoms described are any H, any hydroxyl's O, the nearest metal to any H on metal and, where electrons are trapped, the nearby metal or pair of metals whose spheres gain most s electrons in r²SCAN. Beside an H, those must also match the metals that hold the electrons in our DFT code. If that leaves no O or no metal, the most changed one is added, which is that within 4 Å whose 1s level the defect moves most, up or down. In, Ga and Zn count as bonded to O within 2.65, 2.35 and 2.5 Å, and to H within 2.45, 2.2 and 2.25, and H to O within 1.3.", "film's_making": "The film is modelled by 8 cubic, periodic and stoichiometric cells of 168 atoms, with no surface and no hydrogen of their own. A learned potential cooled each from a melt, at 10 K/ps from 1,900 to 700 K, in a swollen box that it then released, which left it less dense, with wider voids. r²SCAN relaxed the cells to zero pressure, though a cube keeps a shear stress of about 1 GPa, and aged them: it put a vacancy (neutral, and +2) or a proton at each O, or a hydride beside each metal atom, relaxed, undid that and relaxed again, and kept any form that was over 0.04 eV lower with no O–O or metal–metal bond. A wider search can still find lower ones. A sputtered or ALD film isn't made so, and its structure may differ.", "known_errors": "Against PySCF's r²SCAN with all electrons in 11 small molecules, the gradients at In, Ga and Zn were on average 10 to 12% too small with the usual potentials, and 2 to 4% with semicore ones, which free the next s and p shells. With either they were about 4% too small at O, and 3% too large at H. In four cells of amorphous InGaZnO₄, semicore potentials raised In's by 10%, Ga's by 9% and Zn's by 4%. No value here is corrected for that. In five defects' cells with the usual potentials, a cutoff of 600 eV or four k-points moved an element's in r²SCAN by under 1% on average. No larger cell was tried, and no second code has repeated a film.", "lab_check": "Against seven measured couplings of Zn, Ga and O in crystalline oxides and hydroxides, r²SCAN's median miss was 20%, which misses our bar of 15%, LAK's 20% and HSE06's 18%. r²SCAN's were 20 to 26% too small at three Ga, 43% at the one Zn, and up to 17% too large at three O. With semicore potentials, which we tried afterwards, its median miss was 18%. We found none at In or H, or in a film.", "series": "Quadrupole couplings: oxygen vacancies in amorphous InGaZnO₄ of low density (4.75 g/cm³)", "cell": {"name": "cell 8, site 114", "atoms_with_no_defect": "In24 Ga24 Zn24 O96", "side_Å": 13.98, "film's_density_g/cm³": 4.75}, "charge": "0", "metals_about_the_vacant_site_in_the_perfect_film": "InGa2", "atoms_within_4_Å_of_the_defect_or_described_below,_by_their_numbers_in_this_cell,_xyz_in_Å": "the vacant site: 0.00 0.00 0.00; In 8: 1.48 -0.54 -0.25; Ga 27: 0.00 1.48 0.70; O 96: -0.97 -1.17 1.83; Ga 45: -1.71 -1.74 0.32; O 93: -1.81 1.66 0.46; O 109: 0.25 1.56 2.52; O 110: -0.96 -2.63 -1.07; O 152: 2.01 -1.77 1.45; O 163: 3.01 0.90 -0.15; O 103: 1.79 -2.05 -1.69; O 162: 0.95 3.10 0.19; Ga 46: 0.47 -2.11 2.46; O 80: -3.26 -0.73 0.15; Ga 39: 0.22 -2.62 -2.52; Zn 71: -3.23 0.83 1.63; Zn 58: -0.13 0.25 3.83; Ga 44: 2.72 2.69 0.33", "about_this_form": ["The film doesn't go back once this defect is undone, so its changes include a lasting rearrangement."], "nuclei": [{"nucleus": "¹⁷O of atom 163", "is": "the most changed O within 4 Å", "neighbours_(and_how_many_O_each_metal_has)": "Ga at 1.88 Å (4 O), In at 2.03 Å (5 O), In at 2.11 Å (3 O)", "from_the_defect_Å": 3.15, "in_the_perfect_film": "Ga at 1.90 Å (4 O), In at 2.02 Å (4 O), In at 2.07 Å (5 O)", "moved_from_there_Å": 0.09, "in_the_perfect_film_in_r²SCAN": {"C_Q_MHz": 5.48, "η": 0.63}, "C_Q_MHz": {"r²SCAN": 4.9, "LAK": 4.38, "HSE06": 5.15}, "η": {"r²SCAN": 0.41, "LAK": 0.4, "HSE06": 0.41}}, {"nucleus": "¹¹⁵In of atom 8", "is": "a metal with a share of the trapped electrons", "neighbours": "O at 2.11, 2.11 and 2.17 Å; nearest metal Ga at 2.68 Å", "from_the_defect_Å": 1.59, "in_the_perfect_film": "O at 2.02, 2.02, 2.08 and 2.09 Å; nearest metal Ga at 3.28 Å", "moved_from_there_Å": 0.51, "s_electrons_gained_in_r²SCAN": 0.13, "in_the_perfect_film_in_r²SCAN": {"C_Q_MHz": -218, "η": 0.65}, "C_Q_MHz": {"r²SCAN": -259, "LAK": -266, "HSE06": -282}, "η": {"r²SCAN": 0.51, "LAK": 0.5, "HSE06": 0.49}}, {"nucleus": "⁷¹Ga of atom 27", "is": "a metal with a share of the trapped electrons", "neighbours": "O at 1.84, 1.84 and 1.95 Å; nearest metal In at 2.68 Å", "from_the_defect_Å": 1.63, "in_the_perfect_film": "O at 1.81, 1.81, 1.89 and 1.89 Å; nearest metal Ga at 3.05 Å", "moved_from_there_Å": 0.32, "s_electrons_gained_in_r²SCAN": 0.07, "in_the_perfect_film_in_r²SCAN": {"C_Q_MHz": -14.0, "η": 0.44}, "C_Q_MHz": {"r²SCAN": 16.1, "LAK": 16.4, "HSE06": 16.3}, "η": {"r²SCAN": 0.21, "LAK": 0.2, "HSE06": 0.21}}], "other_atoms_within_4_Å": {"columns": "the atom (and its neighbours), its distance from the defect in Å, C_Q in MHz in the perfect film in r²SCAN, the same here in r²SCAN, LAK and HSE06, and η here in r²SCAN", "rows": ["O 96 (Ga2, was Ga3) 2.38 3.75 4.79 4.56 4.98 0.64", "Ga 45 (4 O) 2.46 -8.5 29.3 29.6 30.7 0.63", "O 93 (InGaZn) 2.50 5.99 5.60 5.17 5.84 0.22", "O 109 (InGaZn) 2.97 5.10 4.83 4.38 5.12 0.74", "O 110 (InGa2) 2.99 5.11 5.17 4.83 5.39 0.97", "O 152 (InGaZn2) 3.05 3.30 2.64 2.42 2.78 0.70", "O 103 (In2Ga) 3.20 5.26 5.41 5.02 5.56 0.28", "O 162 (Ga2Zn) 3.25 4.94 4.80 4.47 4.89 0.56", "Ga 46 (4 O) 3.27 20.0 9.9 9.8 10.1 0.46", "O 80 (In2GaZn) 3.35 3.50 2.65 2.53 2.79 0.13", "Ga 39 (4 O) 3.64 18.3 -15.4 -15.5 -16.2 0.77", "Zn 71 (5 O) 3.71 21.2 24.9 25.5 25.1 0.13", "Zn 58 (4 O) 3.84 31.4 31.8 32.1 32.3 0.17", "Ga 44 (4 O) 3.84 -19.4 -18.5 -18.6 -19.6 0.32"]}, "run_times": ["r²SCAN ground state, with core levels and field gradients, in VASP, 2 runs (167 to 168 atoms): 868 to 1,258 s each on 16 vCPUs (AMD EPYC).", "LAK ground state, with core levels and field gradients, in VASP (167 atoms): 979 s on 16 vCPUs (AMD EPYC).", "HSE06 ground state, with core levels and field gradients, in VASP (167 atoms): 4,923 s on 16 vCPUs (Intel Xeon)."]}